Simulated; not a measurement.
{"formula": "LuV0.5Rh0.5O3", "space_group": "Pnma", "property": "random alloy", "of": {"alloy": "LuV1-xRhxO3", "x": 0.5}, "method": {"name": "r²SCAN+U (U = 1 eV on V) on a special quasirandom cell of 80 atoms, at 0 K and without the entropy of mixing; the gap is HSE06's without spin–orbit coupling, from that cell's highest filled level to its lowest empty one", "program": "The DFT code, and icet 4.0 for the arrangement", "known_error": "In our tests on seven magnetic oxides of Ti or V, HSE06's gap was 0.9 to 2.2 eV wider than the measured one."}, "notes": ["The gap is that of one small arrangement, whose outermost levels may lie on a few atoms, so it can differ in a larger cell.", "r²SCAN+U can choose the wrong magnetic order for an end member, or give one to a crystal that really has none.", "The distances are means over each shared site's 6 nearest atoms.", "The formation energy is relative to hcp Lu (ferromagnetic in r²SCAN, unlike the real metal; the moments lower that metal by about 25 meV per Lu atom), fcc Rh, V's fitted energy and O₂'s fitted energy."], "structure": {"cell": {"a": 5.659, "b": 7.499, "c": 5.182}, "sites": [["Lu", "4c", 0.0783, 0.25, 0.4739], [{"V": 0.5, "Rh": 0.5}, "4a", 0, 0, 0], ["O", "4c", 0.4461, 0.25, 0.6316], ["O", "8d", 0.1883, 0.563, 0.683]], "relaxed_in": "r²SCAN+U", "starting_structure": "one between the relaxed LuVO3 and LuRhO3, both begun in the structure of LuVO3, which is a calculated one from the Materials Project"}, "values": {"band_gap_eV": 2.26, "mixing_energy_meV_per_atom": 0.4, "interaction_parameter_eV_per_shared_site": 0.009, "formation_energy_eV_per_atom": -2.876, "net_spin_moment_μB_per_atom": 0.2, "mean_sizes_of_spin_moments_in_atomic_spheres_μB": {"Rh": 0.05, "V": 1.48}, "density_g_per_cm3": 9.06, "volume_Å3_per_atom": 11.0, "volume_above_vegards_law_percent": -0.1, "mean_nearest_neighbour_distances_Å": {"V–O": 2.01, "Rh–O": 2.05}}, "ground_state": {"method": "r²SCAN+U", "program": "dft", "energy_above_hull_meV_per_atom": 105}, "notes_on_the_results": {"notes": ["By a learned potential, LuRhO3 would distort in this structure and gain 1 meV per atom. Its energy and volume leave that out, while the alloy's cell was free to distort, so the mixing energy may be too low, and the departure from Vegard's law may be the distortion's.", "Among measured and predicted phases the hull is of LuVO4 (I4_1/amd), Lu2O3 (Ia-3), LuRhO3 (Pnma) and Rh, and lies 105 meV per atom below the end members in this structure, from which the mixing energy is taken.", "The cell's spins were started in the ferromagnetic order that was found for LuVO3, with its ions' orbitals filled as in the end members. No other start was tried, so a lower state may exist, and a real alloy's spins may be disordered. The mixing energy is taken from each end member's own lowest state, which for LuRhO3 has no moments.", "The structure is the supercell's average, in LuVO3's symmetry, and the atoms lie up to 0.09 Å from its sites. A learned potential took the relaxation's first steps, and DFT finished it."]}, "run_times": {"this_property": ["r²SCAN+U single point, 14 runs (20 atoms): from 8 s (24 k-points, spin-polarised, light settings) to 52 s (180 k-points, spin-polarised) on 4 vCPUs, summing to 6.1 min.", "r²SCAN+U single point, 17 runs (spin-polarised): from 15 s (20 atoms, 54 k-points, light settings) to 63 s (40 atoms, 96 k-points) on 16 vCPUs (AMD EPYC), summing to 8.3 min.", "r²SCAN+U search for the lowest filling of the orbitals, 2 runs (20 atoms, 18 k-points, spin-polarised, light settings): 2.2 to 14 min each on 4 vCPUs (Intel Xeon).", "r²SCAN+U relaxation (20 atoms, 90 k-points, spin-polarised, 9 steps): 2.0 min on 4 vCPUs (AMD EPYC 9R45).", "r²SCAN+U relaxation, 2 runs (spin-polarised, 4 steps): 45 s (20 atoms, 192 k-points) and 65 s (40 atoms, 3×3×3 k-mesh) on 16 vCPUs (AMD EPYC).", "r²SCAN+U single point with band energies, 3 runs (20 atoms, 192 k-points, spin-polarised): from 30 s (bands at 7 k-points) to 2.5 min (bands at 74 k-points) on 4 vCPUs, summing to 4.3 min.", "The learned potential PET-MAD, first guess at the structure, which DFT may not use (20 atoms): 10 s on 4 vCPUs (Intel Xeon).", "r²SCAN single point, 2 runs (20 atoms): 23 s (54 k-points, spin-polarised) and 23 s (180 k-points) on 4 vCPUs (AMD EPYC).", "r²SCAN relaxation (20 atoms, 54 k-points, 5 steps): 10 s on 16 vCPUs (AMD EPYC).", "r²SCAN single point with band energies (20 atoms, 180 k-points, bands at 72 k-points): 14 s on 16 vCPUs (AMD EPYC).", "r²SCAN single point with band energies (20 atoms, 180 k-points, bands at 8 k-points): 25 s on 4 vCPUs (AMD EPYC).", "The learned potential PET-OMat, relaxations of the shaken end members, with the choice of their supercell (80 atoms): 55 s on 4 vCPUs (Intel Xeon).", "icet and the learned potential PET-OMat, search for a special quasirandom structure, and its relaxation to start DFT from (80 atoms): 37 s on 4 vCPUs (Intel Xeon).", "r²SCAN+U relaxation (80 atoms, 3×3×3 k-mesh, spin-polarised, 6 steps): 12 min on 16 vCPUs (AMD EPYC).", "r²SCAN+U single point (80 atoms, 48 k-points, spin-polarised): 8.9 min on 16 vCPUs (AMD EPYC).", "r²SCAN+U single point with band energies, 2 runs (80 atoms, 48 k-points, spin-polarised): 11 min (bands at 38 k-points) and 11 min (bands at 44 k-points) on 16 vCPUs (AMD EPYC).", "HSE06 single point with band energies (80 atoms, 8 k-points, bands at 3 k-points, spin-polarised): 8.8 min on 32 vCPUs (AMD EPYC).", "Together these used 21 vCPU-hours.", "Its runs, timed or not, include those on its pure end members."]}}